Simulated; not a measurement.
{"formula": "Rb6H5Cl", "space_group": "C2/m", "property": "relaxed structure and formation energy", "method": {"name": "r²SCAN+rVV10", "program": "dft"}, "notes": ["A learned potential took the relaxation's first steps, and DFT finished it. No distortion of lower symmetry was looked for, except any that an order of spins or orbitals brings, so the crystal may be unstable against one.", "The hull is built from a list of measured and predicted phases of these elements, in the same method. Most of those were relaxed by a learned potential and then loosely by DFT, which in a few left the potential's cell as it was.", "The formation energy leaves out zero-point energy, which matters with so much hydrogen.", "A label such as Rb1 counts that element's sites, in the structure's order.", "The formation energy is relative to bcc Rb, H₂ molecules and Cl₂ molecules.", "Our list of phases has no other structure of this formula, so none was compared.", "The gap in r²SCAN+rVV10 is typically 20 to 30% too narrow, by our tests."], "values": {"formation_energy_eV_per_atom": -0.602, "energy_above_hull_meV_per_atom": 11, "cohesive_energy_eV_per_atom": 2.1, "band_gap_eV": 3.73, "gap_is_direct": true, "least_direct_gap_eV": 3.73, "density_g_per_cm3": 2.72, "volume_Å3_per_atom": 28.16, "magnetic_order": "none", "dimensions_of_bonding": 3, "is_polar": false, "nearest_neighbours_Å": {"Rb–H": 2.89, "Rb–Cl": 3.18}, "neighbours": {"Rb1": "5 H (1 at 2.89, 2 at 3.02 and 2 at 3.06 Å) and 1 Cl at 3.20 Å [RbH₅Cl octahedron, uneven bonds, angles 87 to 93°]", "Rb2": "5 H at 2.92 to 3.09 Å and 1 Cl at 3.18 Å [RbH₅Cl octahedron, uneven bonds, angles 86 to 93°]", "H1": "6 Rb (2 at 2.89 and 4 at 3.07 Å)", "H2": "6 Rb (2 at 2.92, 2 at 3.02 and 2 at 3.09 Å)", "H3": "6 Rb (2 at 3.00, 2 at 3.02 and 2 at 3.06 Å)", "Cl": "6 Rb (4 at 3.18 and 2 at 3.20 Å)"}, "lowest_mixture_of_other_formulas": [{"formula": "RbH", "space_group": "Fm-3m", "share_of_atoms": 0.833, "formation_energy_eV_per_atom": -0.279, "structure_is_from": "the Materials Project"}, {"formula": "RbCl", "space_group": "Pm-3m", "share_of_atoms": 0.167, "formation_energy_eV_per_atom": -2.282, "structure_is_from": "the Materials Project"}], "energy_above_that_mixture_meV_per_atom": 11}, "structure": {"cell": {"a": 7.457, "b": 12.915, "c": 7.444, "beta": 109.5}, "sites": [["Rb", "4i", 0.2385, 0, 0.7641], ["Rb", "8j", 0.2377, 0.1756, 0.2443], ["H", "2a", 0, 0, 0], ["H", "4g", 0, 0.3351, 0], ["H", "4h", 0, 0.1671, 0.5], ["Cl", "2d", 0, 0.5, 0.5]], "relaxed_in": "r²SCAN+rVV10", "before_relaxation": {"source": "a calculated one from the Alexandria database", "space_group": "C2/m", "cell": {"a": 7.55, "b": 13.09, "c": 7.541, "beta": 109.43}, "sites": [["Rb", "4i", 0.2392, 0, 0.765], ["Rb", "8j", 0.2386, 0.1754, 0.2447], ["H", "2a", 0, 0, 0], ["H", "4g", 0, 0.334, 0], ["H", "4h", 0, 0.167, 0.5], ["Cl", "2d", 0, 0.5, 0.5]]}}, "notes_on_the_results": {"notes": ["The RbCl in the mixture lies 5 meV per atom below its usual form, which is in space group Fm-3m (COD 9009736).", "The relaxed crystal is itself among the listed phases, one from Alexandria.", "No moments survive from a start with parallel spins.", "The band gap is direct, at Γ. The conduction bands are as low at the zone-boundary point k = (0, 1, 0), to within 0.01 eV. Here k is in the reciprocal axes of the conventional cell."], "on_the_method": {"known_error": "On compounds with a large volume per atom in our tests, it missed measured formation enthalpies by 0.06 eV per atom and volumes by 1.7% on average. Its competing phases and elements may have used any of our builds. Put on one zero, their energies agreed within 0.13 meV per atom in nine of ten, but about one magnetic run in fifty ended in another state."}}, "run_times": {"relaxation_and_ground_state": ["The learned potential PET-MAD, first guess at the structure, which DFT may not use (12 atoms): 8 s on 4 vCPUs (AMD EPYC).", "r²SCAN+rVV10 single point (12 atoms, 3×3×3 k-mesh, spin-polarised): 11 s on 4 vCPUs (Intel Xeon).", "r²SCAN+rVV10 relaxation, 2 runs (12 atoms): 5 s (3×3×3 k-mesh, 5 steps) and 6 s (5×5×5 k-mesh, 2 steps) on 16 vCPUs (Intel Xeon).", "r²SCAN+rVV10 single point with band energies (12 atoms, 3×3×3 k-mesh, bands at 76 k-points): 4 s on 16 vCPUs (Intel Xeon).", "r²SCAN+rVV10 single point with band energies (12 atoms, 3×3×3 k-mesh, bands at 18 k-points): 11 s on 4 vCPUs (AMD EPYC).", "Together these used 6.0 vCPU-minutes."]}}